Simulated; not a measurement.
{"formula": "NbV2O7", "space_group": "Pa-3", "property": "a calculation that gave no result", "of": {"calculation": "magnetocrystalline anisotropy", "settings": {"functional": "r2SCAN", "self-consistent": false}}, "method": {"name": "magnetocrystalline anisotropy, for the crystal as relaxed in r²SCAN+U (U = 1 eV on V)", "program": "dft"}, "notes": ["The remaining notes are on the crystal's structure and ground state.", "r²SCAN+U can choose the wrong magnetic order, or give one to a crystal that really has none.", "A U can give moments to a compound with one d electron that really has none, as it does the metal SrVO₃, and VO₂, whose ions really pair."], "caution": "The crystal's structure or ground state is in some doubt; see the notes after the results.", "structure": {"cell": {"a": 8.749}, "sites": [["Nb", "4a", 0, 0, 0], ["V", "8c", 0.384, 0.384, 0.384], ["O", "4b", 0.5, 0.5, 0.5], ["O", "24d", 0.063, 0.6968, 0.4079]], "relaxed_in": "r²SCAN+U (U = 1 eV on V)", "starting_structure": "a calculated one from the Alexandria database"}, "ground_state": {"method": "r²SCAN+U", "program": "dft", "energy_above_hull_meV_per_atom": 49, "magnetic_order": "ferromagnetic"}, "notes_on_the_results": {"notes": ["No orbital moments are given, since the spins' response to spin–orbit coupling could not be solved. By its cubic symmetry the crystal has no anisotropy of second order.", "The remaining notes are on the crystal's structure and ground state.", "The V ions lie on a symmetry axis and, by a rough count from the net moment, may have their d level partly filled, and no run started from a Jahn–Teller distortion that alternates from ion to ion. So r²SCAN+U could have missed a gap that needs such a distortion, or an order of the orbitals or charges.", "The ground state's Fermi level lies about 0.8 eV above a gap of about 2.1 eV, with 4 electrons between them for every 40 atoms.", "The crystal comes out as a metal with its U, which suits insulators: a U favours moments, and an order of charges or orbitals that would open a gap can be missed."]}, "run_times": {"this_calculation": ["r²SCAN single point with force-theorem magnetic anisotropy, stopped by an error (40 atoms, 54 k-points, spin-polarised): 83 s on 16 vCPUs (AMD EPYC)."]}}